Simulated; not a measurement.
{"formula": "Zn2MoO4(SeO3)", "space_group": "P2_1", "property": "the gap and the moments in a hybrid functional", "method": {"name": "a hybrid functional, starting from the crystal as relaxed in r²SCAN", "program": "dft", "settings": {"hybrid": "r2SCAN0"}, "run_in": "r²SCAN0", "as_run": ["The DFT code calculated the crystal as relaxed in r²SCAN, with no atom moved, in r²SCAN0, which has 25% exact exchange at every range, with the rest of exchange and correlation from r²SCAN."], "in_general": "Bands and any moments are made self-consistent in the hybrid from the ground state's magnetic order, with atoms held and without spin–orbit coupling. The less a crystal screens, the more exact exchange it needs. In our tests against 125 nonmagnetic solids' measured gaps, HSE06 was mostly nearer where PBE0 gave under 5 eV, which averaged 0.5 too wide. PBE0 was nearer above. Beyond 6.5 eV both fell short. The DFT code gives the levels and the moments, and our own scripts find the band edges among them."}, "notes": ["The DFT code calculated the crystal as relaxed in r²SCAN, with no atom moved, in r²SCAN0, which has 25% exact exchange at every range, with the rest of exchange and correlation from r²SCAN."], "values": {"band_gap_by_r²SCAN0_in_eV": 6.33}, "structure": {"cell": {"a": 5.146, "b": 8.321, "c": 7.228, "beta": 98.66}, "sites": [["Zn", "2a", 0.0345, 0, 0.2726], ["Zn", "2a", 0.4394, 0.1767, 0.9853], ["Mo", "2a", 0.4272, 0.665, 0.4836], ["Se", "2a", 0.0391, 0.8783, 0.8854], ["O", "2a", 0.1664, 0.3426, 0.9512], ["O", "2a", 0.2043, 0.6993, 0.8799], ["O", "2a", 0.2206, 0.514, 0.5517], ["O", "2a", 0.2522, 0.846, 0.4498], ["O", "2a", 0.2594, 0.9773, 0.0489], ["O", "2a", 0.2946, 0.1869, 0.338], ["O", "2a", 0.478, 0.109, 0.7327]], "relaxed_in": "r²SCAN", "starting_structure": "a measured one from the Crystallography Open Database"}, "notes_on_the_results": {"notes": ["Band gap (r²SCAN0): 6.33 eV, direct, at Γ. r²SCAN's own gap is 4.16 eV, and direct."]}, "run_times": {"this_calculation": ["r²SCAN0 single point with band energies (22 atoms, 20 k-points, bands at 7 k-points): 45 s on 16 vCPUs (AMD EPYC)."]}}